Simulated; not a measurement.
{"film": "amorphous Ga–Zn oxide (Ga:Zn = 1:5)", "defect": "one added Cl", "series": "Added Cl atoms in amorphous Ga–Zn oxide (Ga:Zn = 1:5), from site to site", "method": "Plane-wave PAW DFT in our DFT code, at the one k-point (¼, ¼, ¼) and at the film's own fixed lattice. r²SCAN found the structures, with the middle of a smooth cutoff at 330 eV in the searches and then at 540 eV. HSE06, DD-PBE0 and HISS are single points at those structures, at 510 eV. DD-PBE0 has 1/ε∞ = 0.288 of exact exchange, by the film's calculated ε∞, and HISS is a double range-separated hybrid. An even number of electrons was relaxed without spin, and then tested for a lower magnetic state in r²SCAN, but not in the hybrids. \"HSE06, relaxed\" is no single point, but has each structure converged again in HSE06. At each charge DFT relaxed starting structures about the site. Where a first round of those gave a form of the wanted sort, with an even number of electrons, a learned potential proposed more. The lowest form of that sort was taken, which needn't be the lowest in the cell. Where hops were searched, it then settled, step by step, into any lower minimum that it reaches with its charge kept, either over less than 0.2 eV or, if that minimum is no hop away, by a way no higher than its lowest hop. The film wasn't annealed about it. Only the ion Cl⁻ was searched, between the film's atoms or in the place of an O that it pushes out. The first starts lay within about 3.5 Å of the chosen O, and were followed wherever they relaxed to. A formation energy has the Fermi level at the same method's conduction edge, counts Cl from ½Cl₂ at rest, and has Kumagai and Oba's correction for a charge's images. The edges are from a 2×2×2 mesh through Γ. Electrons that spread over more than a quarter of the atoms are the band's, and give no value. Atoms' charges and spins, lengths and harmonic wavenumbers are r²SCAN's, the last with all but the defect's own atoms held. A free energy adds the ideal gases, those atoms' modes and an O₂'s spin states, less the chosen O's three modes for each O of the film that those atoms include or replace, and no other change in the film's vibrations or edges. To see whether the glass itself had relaxed, each of r²SCAN's forms was undone and relaxed, which can miss a gain. A form one hop away wasn't, and may include one. It's the end of a hop that was recorded, and others may end lower. In, Ga and Zn count as bonded to O, F or N within 2.65, 2.35 and 2.5 Å, and to Cl within 0.35 more. Two anions are bonded within 2.1 Å, or 2.3 with Cl. A metal's count of O leaves out an added O₂. Its bond to O is broken or made if it passes that length by 0.15 Å on both sides. Coordinates are in Å from the middle of the defect's anions, or from the O that has most of a lone hole, as are a form's distances to the chosen site and to other forms. The film's change leaves out any atom that is added or taken out, with its bonds.", "film's_making": "The film is modelled by 7 cubic, periodic and stoichiometric cells of 150 atoms, with no surface and no hydrogen of their own. A learned potential cooled each from a melt, at 30 K/ps from 1,900 to 700 K, at no pressure. Most compositions were cooled more slowly, but those like this one then tend to crystallise. 1 more of this film's cells was dropped for beginning to crystallise. r²SCAN relaxed the cells to zero pressure, though a cube keeps a shear stress of about 1 GPa, and aged them: it put a vacancy (neutral, and +2) or a proton at each O, or a hydride beside each metal atom, relaxed, undid that and relaxed again, and kept any form that was over 0.04 eV lower with no O–O or metal–metal bond. A wider search can still find lower ones. A sputtered or ALD film isn't made so, and its structure may differ.", "known_errors": "At 30 sites of ten such defects in three compositions, r²SCAN's search was repeated with up to twice the starts and other random shakes. Of their 55 forms, 51 kept their energy within 0.05 eV. The other four differed by 0.3 to 0.5 eV (20 to 35% of r²SCAN's mean gap), two each way, so a search can miss a lower form. In cells four times as large, relaxed again in r²SCAN at the lower cutoff and with no new search, 55 formation energies moved by 0.13 eV, and 39 levels by 0.12 (root mean squares; both about 9% of that gap). Those of charged added O, of two holes and of two trapped electrons moved by up to 0.5. At the same structures, 16 r²SCAN levels differed in VASP by 0.04 eV, and 47 formation energies by 0.08 (root mean squares; 3 and 6% of that gap).", "lab_check": "No energy or level of this defect in an amorphous film was compared with a measurement, so those and their trends with composition are unchecked. In crystals, the enthalpies of making ZnCl₂, GaCl₃ and InCl₃ from their metals' oxides and Cl₂, with O₂ given off, were compared with measured ones, at 298 K and with r²SCAN's harmonic modes. HSE06's were 0.06 eV off for each Cl (a root mean square; 25% of these small enthalpies), within our bar of 0.2 eV, r²SCAN's 28%, DD-PBE0's 24% and HISS's 9%. HSE06's changes between metals were off by 12% of the measured changes, within our bar of 50%. None has dispersion, which would lower these open crystals, so errors may cancel there. HSE06's gap of amorphous InGaZnO₄ is 21% under measured ones, and DD-PBE0's and HISS's are 8 to 9% over.", "cell": {"atoms": "Ga12 Zn60 O78", "side_Å": 12.29, "film's_density_g/cm³": 5.27}, "site": "cell 7, site 147, an O that was chosen at random, apart from its cell's others", "cell's_gap_eV": {"r²SCAN": 1.29, "HSE06": 2.47, "DD-PBE0": 3.54, "HISS": 3.37, "HSE06, relaxed": 2.52}, "calculated_static_permittivity_in_the_correction": 11.1, "charges": [{"charge": "−1", "starting_structures": "45", "it_is": "a chloride ion", "its_anions": [{"atom": "Cl", "its_metals_(and_how_many_O_each_has)": "Zn at 2.33 Å (3 O), Zn at 2.54 Å (4 O), Zn at 2.66 Å (4 O), Zn at 2.82 Å (4 O)", "Bader_charge_e": -0.68}], "from_the_chosen_site_Å": 5.22, "film's_change": {"furthest_move": "O by 2.95 Å", "move_over_0.5_Å": "8 O and 10 Zn", "bonds_broken": "1 Ga–O and 10 Zn–O", "bonds_made": "2 Ga–O and 9 Zn–O"}, "atoms_within_3.5_Å_xyz": "Cl 0.00 0.00 0.00; Zn 0.64 2.24 -0.07; Zn 1.31 -1.32 1.74; Zn -0.38 -1.68 -2.03; Zn -1.57 1.45 -1.85; O -1.23 -2.54 -0.60; O -0.26 -0.86 2.94; O 2.39 1.80 -0.89; O -1.74 1.73 1.93; O 1.26 -1.00 -2.74; O 1.81 -2.62 0.33; Zn -3.04 0.67 0.98; Zn 1.87 0.84 -2.55; O -3.08 0.56 -1.01; O -1.13 3.04 -0.61; O 0.11 1.78 -2.78; O 2.79 -0.06 1.98; O 0.84 2.93 1.69", "its_own_atoms'_wavenumbers_cm⁻¹": [260, 178, 147], "formation_energy_eV": {"r²SCAN": -1.38, "HSE06": -1.18, "DD-PBE0": -1.65, "HISS": -1.57, "HSE06, relaxed": -1.19}, "of_which_the_images'_correction_in_r²SCAN_eV": 0.13, "to_add_for_a_free_energy_eV": {"against": "1 bar of Cl₂"}}], "notes": ["At charge −1, this is the form into which it settled while its hops were searched, 0.05 eV under the first search's lowest in r²SCAN.", "At charge −1, the film doesn't go back once the defect is undone, but in r²SCAN stays 0.26 eV over where it began."], "note_on_the_runs": "A run of rough relaxations has up to four, with the time of all and the steps of the longest.", "run_times": ["rough r²SCAN relaxations of a search, in our DFT code, 16 runs (150 to 151 atoms): 65 to 1,154 s each on 4 vCPUs (AMD EPYC, AMD EPYC 9755, Intel Xeon).", "relaxations with a learned potential, and not DFT (151 atoms): 5 s on one shared H100.", "r²SCAN relaxation and single point, in our DFT code, 4 runs (150 to 151 atoms): 136 to 416 s each on 8 vCPUs (AMD EPYC, AMD EPYC 9755, Intel Xeon).", "single points in HSE06, DD-PBE0, HISS, with the search for lower states, in our DFT code, 2 runs (151 atoms): 38 to 40 s each on one H100.", "HSE06 relaxation and single point, in our DFT code, 2 runs (151 atoms): 22 to 27 s each on one H100.", "r²SCAN force constants by finite differences, in our DFT code, 3 runs (150 to 151 atoms): 175 to 197 s each on 8 vCPUs (AMD EPYC, AMD EPYC 9755, Intel Xeon).", "the molecule Cl₂ in each method, with its modes, in our DFT code (2 atoms): 319 s on 8 vCPUs (Intel Xeon).", "rough r²SCAN relaxations of a search, in our DFT code (150 atoms): 8 s on one H200.", "r²SCAN relaxation and single point, in our DFT code (150 atoms): 10 s on one H200.", "single points in HSE06, DD-PBE0, HISS, with the search for lower states, in our DFT code (150 atoms): 32 s on one H200.", "HSE06 relaxation and single point, in our DFT code (150 atoms): 17 s on one H200.", "single points in r²SCAN, HSE06, DD-PBE0, HISS, with the search for lower states, in our DFT code (150 atoms): 103 s on one H200.", "single points in HSE06, with the search for lower states, in our DFT code (150 atoms): 28 s on one H200."]}